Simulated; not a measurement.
{"series": "Ions by the loss of OMe from M(OMe)3(OSiMe3), in the gas", "what_changes": "the central atom, M", "about": "These values are gathered from the members' own records, and the series may have further members that aren't given here. A pair of members is compared in the methods that have both. The methods disagree on it if two put it in opposite orders, each by more than any stated margin, and it's otherwise too close to tell if one is within that margin. Signs are counted likewise. A percentage is null where the mean size is within the margin. Agreement between methods doesn't show that they're right.", "quantities": [{"quantity": "the threshold at 0 K of dissociative attachment, with the electron on what is lost, in eV", "methods_and_checks": ["A threshold is the least energy that an electron has to bring for the parts at rest, with no barrier or resonance calculated, and a negative one means that the step gives out energy. Single points in PySCF, in a triple-zeta basis with diffuse functions (quadruple zeta for CCSD(T)), on ωB97X-D3(BJ) structures, with a shared spin–orbit shift and, unless the value is vertical, zero-point energy. A member may never have been made. Each ion has the lowest form that any start reached. Other isomers weren't searched for, and may lie lower. Thresholds of attachment aren't checked against measurements."], "members": [{"member": "e⁻ + Ti(OMe)3(OSiMe3) → Ti(OMe)2(OSiMe3) + OCH3⁻", "ωB97M-V": 2.42, "PBE0-D3(BJ)": 2.51, "r²SCAN-D4": 2.72, "B2GP-PLYP-D3(BJ)": 2.71}, {"member": "e⁻ + Zr(OMe)3(OSiMe3) → Zr(OMe)2(OSiMe3) + OCH3⁻", "ωB97M-V": 3.4, "PBE0-D3(BJ)": 3.32, "r²SCAN-D4": 3.26, "B2GP-PLYP-D3(BJ)": 3.46}, {"member": "e⁻ + Hf(OMe)3(OSiMe3) → Hf(OMe)2(OSiMe3) + OCH3⁻", "ωB97M-V": 3.68, "PBE0-D3(BJ)": 3.56, "r²SCAN-D4": 3.51, "B2GP-PLYP-D3(BJ)": 3.72}], "agreement": {"margin": 0.05, "all methods": {"on_each_member's_sign": {"agree": 3, "disagree": 0}, "on_each_pair's_order": {"agree": 3, "disagree": 0}}, "PBE0-D3(BJ) against ωB97M-V": {"on_each_member's_sign": {"agree": 3, "disagree": 0}, "on_each_pair's_order": {"agree": 3, "disagree": 0}, "mean_difference": -0.0367, "mean_absolute_difference_as_percent_of_the_mean_size": 3.1, "mean_absolute_difference_in_changes_between_members_as_percent_of_their_mean_size": 16.7}, "r²SCAN-D4 against ωB97M-V": {"on_each_member's_sign": {"agree": 3, "disagree": 0}, "on_each_pair's_order": {"agree": 3, "disagree": 0}, "mean_difference": -0.00333, "mean_absolute_difference_as_percent_of_the_mean_size": 6.4, "mean_absolute_difference_in_changes_between_members_as_percent_of_their_mean_size": 37.3}, "B2GP-PLYP-D3(BJ) against ωB97M-V": {"on_each_member's_sign": {"agree": 3, "disagree": 0}, "on_each_pair's_order": {"agree": 3, "disagree": 0}, "mean_difference": 0.13, "mean_absolute_difference_as_percent_of_the_mean_size": 4.1, "mean_absolute_difference_in_changes_between_members_as_percent_of_their_mean_size": 19.8}}}, {"quantity": "the threshold at 0 K of dissociative ionisation, in eV", "methods_and_checks": ["A threshold is the least energy that an electron has to bring for the parts at rest, with no barrier or resonance calculated, and a negative one means that the step gives out energy. Single points in PySCF, in a triple-zeta basis with diffuse functions (quadruple zeta for CCSD(T)), on ωB97X-D3(BJ) structures, with a shared spin–orbit shift and, unless the value is vertical, zero-point energy. A member may never have been made. Each ion has the lowest form that any start reached. Other isomers weren't searched for, and may lie lower. The check that follows covers only the members that are marked as within it. On 16 measured thresholds of dissociative ionisation (of halomethanes, three hydrides and three carbonyls), ωB97M-V is off by a mean of 0.25 eV (2.1%), which passes the limit of 3% that was set beforehand, as do its trends."], "members": [{"member": "e⁻ + Ti(OMe)3(OSiMe3) → Ti(OMe)2(OSiMe3)⁺ + OCH3 + 2 e⁻", "ωB97M-V": 10.59, "PBE0-D3(BJ)": 10.43, "r²SCAN-D4": 10.45, "B2GP-PLYP-D3(BJ)": 10.59}, {"member": "e⁻ + Zr(OMe)3(OSiMe3) → Zr(OMe)2(OSiMe3)⁺ (rearranged) + OCH3 + 2 e⁻", "note": "Zr(OMe)2(OSiMe3)⁺ has 1 new Zr–C contact at a bonding distance (2.42 Å) and 1 new Zr–Si contact at a bonding distance (2.80 Å). So this value isn't comparable with an intact ion's.", "ωB97M-V": 10.51, "PBE0-D3(BJ)": 10.31, "r²SCAN-D4": 10.29, "B2GP-PLYP-D3(BJ)": 10.54}, {"member": "e⁻ + Hf(OMe)3(OSiMe3) → Hf(OMe)2(OSiMe3)⁺ (rearranged) + OCH3 + 2 e⁻", "note": "Hf(OMe)2(OSiMe3)⁺ has 1 new Hf–C contact at a bonding distance (2.39 Å) and 1 new Hf–Si contact at a bonding distance (2.79 Å). So this value isn't comparable with an intact ion's.", "ωB97M-V": 10.7, "PBE0-D3(BJ)": 10.51, "r²SCAN-D4": 10.51, "B2GP-PLYP-D3(BJ)": 10.74}], "agreement": {"margin": 0.05, "all methods": {"on_each_member's_sign": {"agree": 3, "disagree": 0}, "on_each_pair's_order": {"agree": 2, "disagree": 0, "too_close_to_tell": 1}}, "PBE0-D3(BJ) against ωB97M-V": {"on_each_member's_sign": {"agree": 3, "disagree": 0}, "on_each_pair's_order": {"agree": 3, "disagree": 0}, "mean_difference": -0.183, "mean_absolute_difference_as_percent_of_the_mean_size": 1.7, "mean_absolute_difference_in_changes_between_members_as_percent_of_their_mean_size": 21.1}, "r²SCAN-D4 against ωB97M-V": {"on_each_member's_sign": {"agree": 3, "disagree": 0}, "on_each_pair's_order": {"agree": 3, "disagree": 0}, "mean_difference": -0.183, "mean_absolute_difference_as_percent_of_the_mean_size": 1.7, "mean_absolute_difference_in_changes_between_members_as_percent_of_their_mean_size": 42.1}, "B2GP-PLYP-D3(BJ) against ωB97M-V": {"on_each_member's_sign": {"agree": 3, "disagree": 0}, "on_each_pair's_order": {"agree": 2, "disagree": 0, "too_close_to_tell": 1}, "mean_difference": 0.0233, "mean_absolute_difference_as_percent_of_the_mean_size": 0.2, "mean_absolute_difference_in_changes_between_members_as_percent_of_their_mean_size": 21.1}}}, {"quantity": "the threshold at 0 K of dissociative attachment, with the electron on what remains, in eV", "methods_and_checks": ["A threshold is the least energy that an electron has to bring for the parts at rest, with no barrier or resonance calculated, and a negative one means that the step gives out energy. Single points in PySCF, in a triple-zeta basis with diffuse functions (quadruple zeta for CCSD(T)), on ωB97X-D3(BJ) structures, with a shared spin–orbit shift and, unless the value is vertical, zero-point energy. A member may never have been made. Each ion has the lowest form that any start reached. Other isomers weren't searched for, and may lie lower. Thresholds of attachment aren't checked against measurements."], "members": [{"member": "e⁻ + Ti(OMe)3(OSiMe3) → Ti(OMe)2(OSiMe3)⁻ + OCH3", "ωB97M-V": 3.58, "PBE0-D3(BJ)": 3.8, "r²SCAN-D4": 4.0, "B2GP-PLYP-D3(BJ)": 4.03}, {"member": "e⁻ + Zr(OMe)3(OSiMe3) → Zr(OMe)2(OSiMe3)⁻ + OCH3", "ωB97M-V": 4.48, "PBE0-D3(BJ)": 4.4, "r²SCAN-D4": 4.38, "B2GP-PLYP-D3(BJ)": 4.56}, {"member": "e⁻ + Hf(OMe)3(OSiMe3) → Hf(OMe)2(OSiMe3)⁻ + OCH3", "ωB97M-V": 4.68, "PBE0-D3(BJ)": 4.56, "r²SCAN-D4": 4.58, "B2GP-PLYP-D3(BJ)": 4.74}], "agreement": {"margin": 0.05, "all methods": {"on_each_member's_sign": {"agree": 3, "disagree": 0}, "on_each_pair's_order": {"agree": 3, "disagree": 0}}, "PBE0-D3(BJ) against ωB97M-V": {"on_each_member's_sign": {"agree": 3, "disagree": 0}, "on_each_pair's_order": {"agree": 3, "disagree": 0}, "mean_difference": 0.00667, "mean_absolute_difference_as_percent_of_the_mean_size": 3.3, "mean_absolute_difference_in_changes_between_members_as_percent_of_their_mean_size": 30.9}, "r²SCAN-D4 against ωB97M-V": {"on_each_member's_sign": {"agree": 3, "disagree": 0}, "on_each_pair's_order": {"agree": 3, "disagree": 0}, "mean_difference": 0.0733, "mean_absolute_difference_as_percent_of_the_mean_size": 4.9, "mean_absolute_difference_in_changes_between_members_as_percent_of_their_mean_size": 47.3}, "B2GP-PLYP-D3(BJ) against ωB97M-V": {"on_each_member's_sign": {"agree": 3, "disagree": 0}, "on_each_pair's_order": {"agree": 3, "disagree": 0}, "mean_difference": 0.197, "mean_absolute_difference_as_percent_of_the_mean_size": 4.6, "mean_absolute_difference_in_changes_between_members_as_percent_of_their_mean_size": 35.5}}}]}